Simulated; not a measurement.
{"material": "Fm-3m TiC(100) on Pmmn Cu₃Sn(021)", "family": "joints between two conductors", "design": {"substrate": "Cu3Sn", "film": "TiC", "fit": 1}, "method": "One abrupt interface between two stoichiometric slabs in vacuum, at 0 K, with the film strained to the substrate. Indices are on the axes of each space group's standard setting. Each crystal was relaxed beforehand in r²SCAN+rVV10 in VASP. The learned potential PET-MAD ranked its faces and endings, and with D3 chose the arrangement, and but for magnetic metals and some other magnets set the film's thinning and inner displacements and each slab's far face, which DFT holds as they are. r²SCAN+rVV10 in our DFT code (PAW, 480 eV, dipole correction) relaxed up to 6 Å on each side of the interface, and the same atoms of each slab alone, for up to three pairs of endings. The values are those of the pair with the highest work of separation less the cost of its two cuts, which is the potential's less what the bare slabs gain in DFT.", "check_against_measurements": {"summary": "The works were compared with published values for 30 pairs. The 6 pairs of solid elements, whose values rest on estimated surface energies, were 0.27 J/m² off (root mean square), but the 24 of a metal on a carbide, nitride or boride, mostly measured as liquid drops and then raised by 28% (the median by which the solid metals' calculated surface energies exceed their liquids' measured surface tensions), were 1.3 J/m² too high on average, and their differences hardly beat predicting none (1.15 against 1.26 J/m²). The work functions of 41 faces, nearly all of elements, were 0.31 eV off, and 0.11 eV too low on average. Works between other compounds, and the distance, are unchecked. About a fifth of the library was added after this comparison: most of its magnets, ordered alloys and semimetals, every crystal of over 24 atoms, and those with Pr, Nd or a noble gas.", "properties": {"work of separation": {"bar": "missed, with an error in a change of 1.18 J/m², against a bar of 0.45 and 1.44 for predicting no change", "least_change_taken_as_resolved": "1.45 J/m²"}, "contact potential": {"bar": "missed, with an error in a change of 0.41 eV, against a bar of 0.30 and 0.82 for predicting no change", "least_change_taken_as_resolved": "0.45 eV"}}}, "warnings": ["Nothing tests how far the two crystals would react in time, or whether this interface could be grown. Other faces, endings or oxygen contents can give very different values."], "caution": "Some of these results are doubtful; see the notes after them.", "substrate": {"formula": "Cu3Sn", "space_group": "Pmmn", "lattice_lengths_A": [4.282, 5.459, 4.757], "face": "(021)", "cells_in_the_ending": 1, "outer_planes_before_relaxing": "Cu₃Sn, Cu₃Sn at 0.9 Å, Cu₃Sn at 2.4 Å", "on_the_relaxed_bare_face": "each element's outermost atom lies at a depth of 0.0 Å for Sn and 0.2 Å for Cu", "bare_work_function_eV": 4.52}, "film": {"formula": "TiC", "space_group": "Fm-3m", "lattice_lengths_A": [4.326, 4.326, 4.326], "face": "(100)", "cells_in_the_ending": 1, "outer_planes_before_relaxing": "TiC, TiC at 2.2 Å", "on_the_relaxed_bare_face": "each element's outermost atom lies at a depth of 0.0 Å for C and 0.1 Å for Ti", "note": "The lattice lengths are the unstrained crystal's, and the bare levels the strained film's.", "bare_work_function_eV": 4.64}, "fit": "10 cells of TiC(100) on 2 of Cu₃Sn(021), with [001] along [100], in 93.9 Å² and 200 atoms; the film is strained by +1.4% and −1.0% in the plane and +0.1% along its normal", "values": {"work_of_separation_J_per_m2": 1.92, "shortest_distance_across_A": 1.95, "contact_potential_eV": 0.12}, "standard_errors": {}, "definitions": {"work_of_separation_J_per_m2": "The energy to part the interface into two relaxed slabs, with the film still strained.", "shortest_distance_across_A": "The shortest distance between an atom of the substrate and one of the film.", "contact_potential_eV": "The film's work function less the substrate's, on the bare faces that join."}, "search": ["the learned potential PET-MAD, with D3's dispersion, relaxed 32 placings, and has a work of separation of 2.33 J/m² for this one", "Cu₃Sn ends, before relaxing and in one cell of its face, in Cu₃Sn, Cu₃Sn at 0.9 Å, Cu₃Sn at 2.4 Å", "TiC ends, before relaxing and in one cell of its face, in TiC, TiC at 2.2 Å"], "other_endings": [], "bonding": "shortest distance across 1.95 Å (C–Cu, the film's atom first); contacts within 1.17 times their covalent radii and 0.7 Å of both atoms' shortest: C–Cu 7.5 per nm² at 1.95–2.01 Å, C–Sn 2.1 per nm² at 2.30–2.32 Å, Ti–Cu 6.4 per nm² at 2.64–3.33 Å, Ti–Sn 2.1 per nm² at 2.82–3.24 Å", "structure": {"cell_A": [[4.282, 0.0, 0.0], [0.0, 21.937, 0.0], [0.0, 0.0, 38.4]], "symbols": "Cu Cu Sn Cu Cu Sn Cu Cu Cu Cu Sn Cu Cu Sn Cu Cu Cu Cu Sn Cu Cu Sn Cu Cu Cu Cu Sn Cu Cu Sn Cu Cu Cu Cu Sn Cu Cu Sn Cu Cu Cu Cu Sn Cu Cu Sn Cu Cu Cu Cu Sn Cu Cu Sn Cu Cu Cu Cu Sn Cu Cu Sn Cu Cu Cu Cu Sn Cu Cu Sn Cu Cu Cu Cu Sn Cu Cu Sn Cu Cu Ti C Ti C Ti C Ti C Ti C Ti C Ti C Ti C Ti C Ti C Ti C Ti C Ti C Ti C Ti C Ti C Ti C Ti C Ti C Ti C Ti C Ti C Ti C Ti C Ti C Ti C Ti C Ti C Ti C Ti C Ti C Ti C Ti C Ti C Ti C Ti C Ti C Ti C Ti C Ti C Ti C Ti C Ti C Ti C Ti C Ti C Ti C Ti C Ti C Ti C Ti C Ti C Ti C Ti C Ti C Ti C Ti C Ti C Ti C Ti C", "substrate_atoms": 80, "positions_from_the_learned_potential_A": [[4.28, 10.46, 7.82], [4.28, 7.54, 7.91], [4.28, 4.82, 7.56], [4.28, 2.13, 7.9], [2.14, 0.82, 8.4], [2.14, 9.0, 8.13], [2.14, 6.27, 8.42], [2.14, 3.38, 8.46], [4.28, 6.27, 9.99], [4.28, 3.5, 10.07], [4.28, 0.73, 10.1], [4.28, 8.93, 10.05], [2.14, 7.66, 10.67], [2.14, 4.89, 10.75], [2.14, 2.19, 10.78], [2.14, 10.16, 10.78], [4.28, 2.24, 12.31], [0.0, 10.27, 12.35], [0.0, 7.55, 12.36], [0.0, 4.8, 12.37], [2.14, 3.49, 13.01], [2.14, 0.7, 13.02], [2.14, 8.99, 13.04], [2.14, 6.1, 13.23], [0.0, 9.17, 14.67], [4.28, 6.06, 15.04], [4.28, 3.42, 14.71], [4.28, 0.68, 14.64], [2.15, 10.41, 15.83], [2.14, 7.74, 15.36], [2.13, 4.7, 15.29], [2.14, 2.05, 15.29], [0.01, 5.34, 18.06], [0.01, 1.73, 18.12], [0.0, 10.18, 17.75], [0.01, 7.63, 16.99], [2.15, 6.07, 17.26], [2.15, 3.47, 17.8], [2.15, 0.83, 17.33], [2.15, 8.34, 18.06], [4.28, 21.43, 7.82], [4.28, 18.51, 7.91], [4.28, 15.79, 7.56], [4.28, 13.1, 7.9], [2.14, 11.79, 8.4], [2.14, 19.97, 8.13], [2.14, 17.24, 8.42], [2.14, 14.35, 8.46], [4.28, 17.24, 9.99], [4.28, 14.47, 10.07], [4.28, 11.7, 10.1], [4.28, 19.9, 10.05], [2.14, 18.62, 10.67], [2.14, 15.86, 10.75], [2.14, 13.16, 10.78], [2.14, 21.13, 10.78], [4.28, 13.2, 12.31], [0.0, 21.24, 12.35], [0.0, 18.52, 12.36], [0.0, 15.77, 12.37], [2.14, 14.48, 13.13], [2.14, 11.67, 13.1], [2.14, 19.9, 13.1], [2.14, 17.14, 13.14], [0.01, 19.96, 14.61], [0.0, 17.28, 14.62], [0.0, 14.5, 14.82], [0.0, 11.63, 14.63], [2.14, 21.25, 15.3], [2.15, 18.61, 15.92], [2.14, 16.06, 15.34], [2.14, 12.84, 15.45], [0.0, 16.43, 16.91], [0.0, 12.68, 16.87], [0.01, 21.28, 16.92], [0.01, 18.71, 18.09], [2.15, 17.04, 18.08], [2.14, 14.53, 17.4], [2.14, 12.0, 18.02], [2.15, 20.39, 18.09], [2.15, 12.27, 30.74], [0.01, 12.27, 30.84], [0.01, 12.27, 28.65], [2.15, 12.27, 28.67], [2.15, 12.27, 26.51], [0.01, 12.27, 26.52], [0.01, 12.26, 24.36], [2.15, 12.26, 24.35], [2.15, 12.27, 22.22], [0.01, 12.27, 22.18], [0.01, 12.31, 20.09], [2.15, 12.27, 20.02], [2.15, 16.65, 30.74], [0.01, 16.65, 30.84], [0.01, 16.65, 28.65], [2.15, 16.65, 28.67], [2.15, 16.65, 26.51], [0.01, 16.65, 26.52], [0.01, 16.65, 24.36], [2.15, 16.65, 24.35], [2.15, 16.65, 22.23], [0.01, 16.65, 22.18], [0.01, 16.61, 20.09], [2.15, 16.66, 20.04], [0.01, 14.46, 30.74], [2.15, 14.46, 30.84], [2.15, 14.46, 28.65], [0.01, 14.46, 28.67], [0.01, 14.46, 26.51], [2.15, 14.46, 26.52], [2.15, 14.46, 24.37], [0.01, 14.46, 24.36], [0.01, 14.46, 22.23], [2.15, 14.46, 22.21], [2.15, 14.46, 20.17], [0.01, 14.46, 20.05], [2.15, 21.04, 30.74], [0.01, 21.04, 30.84], [0.01, 21.04, 28.65], [2.15, 21.04, 28.67], [2.15, 21.04, 26.51], [0.01, 21.04, 26.52], [0.01, 21.04, 24.35], [2.15, 21.04, 24.34], [2.15, 21.03, 22.2], [0.01, 21.04, 22.16], [0.01, 21.01, 20.06], [2.15, 21.02, 19.99], [0.01, 18.85, 30.74], [2.15, 18.85, 30.84], [2.15, 18.85, 28.65], [0.01, 18.85, 28.67], [0.01, 18.85, 26.51], [2.15, 18.85, 26.52], [2.15, 18.85, 24.36], [0.01, 18.85, 24.35], [0.01, 18.84, 22.22], [2.15, 18.84, 22.2], [2.15, 18.81, 20.17], [0.01, 18.83, 20.07], [2.15, 3.49, 30.74], [0.01, 3.49, 30.84], [0.01, 3.49, 28.65], [2.15, 3.49, 28.67], [2.15, 3.49, 26.51], [0.01, 3.49, 26.52], [0.01, 3.49, 24.36], [2.15, 3.49, 24.35], [2.15, 3.5, 22.22], [0.01, 3.5, 22.2], [0.01, 3.5, 20.15], [2.15, 3.5, 20.08], [0.01, 1.3, 30.74], [2.15, 1.3, 30.84], [2.15, 1.3, 28.65], [0.01, 1.3, 28.67], [0.01, 1.3, 26.51], [2.15, 1.3, 26.52], [2.15, 1.3, 24.36], [0.01, 1.3, 24.34], [0.01, 1.29, 22.21], [2.15, 1.29, 22.17], [2.15, 1.31, 20.11], [0.01, 1.3, 20.04], [2.15, 7.88, 30.74], [0.01, 7.88, 30.84], [0.01, 7.88, 28.65], [2.15, 7.88, 28.67], [2.15, 7.88, 26.51], [0.01, 7.88, 26.52], [0.01, 7.88, 24.35], [2.15, 7.88, 24.33], [2.15, 7.89, 22.18], [0.01, 7.89, 22.14], [0.01, 7.9, 20.03], [2.15, 7.9, 19.98], [0.01, 5.68, 30.74], [2.15, 5.69, 30.84], [2.15, 5.69, 28.65], [0.01, 5.68, 28.67], [0.01, 5.69, 26.51], [2.15, 5.68, 26.52], [2.15, 5.7, 24.35], [0.01, 5.69, 24.34], [0.01, 5.7, 22.2], [2.15, 5.7, 22.15], [2.15, 5.68, 20.08], [0.01, 5.69, 20.0], [0.01, 10.07, 30.74], [2.15, 10.07, 30.84], [2.15, 10.07, 28.65], [0.01, 10.07, 28.67], [0.01, 10.07, 26.51], [2.15, 10.07, 26.52], [2.15, 10.07, 24.36], [0.01, 10.07, 24.34], [0.01, 10.08, 22.2], [2.15, 10.08, 22.18], [2.15, 10.11, 20.14], [0.01, 10.1, 20.04]], "relaxed_positions_A": [[4.28, 10.46, 7.82], [4.28, 7.54, 7.91], [4.28, 4.82, 7.56], [4.28, 2.13, 7.9], [2.14, 0.82, 8.4], [2.14, 9.0, 8.13], [2.14, 6.27, 8.42], [2.14, 3.38, 8.46], [4.28, 6.27, 9.99], [4.28, 3.5, 10.07], [4.28, 0.73, 10.1], [4.28, 8.93, 10.05], [2.14, 7.66, 10.67], [2.14, 4.89, 10.75], [2.14, 2.19, 10.78], [2.14, 10.16, 10.78], [4.28, 2.24, 12.31], [0.0, 10.27, 12.35], [0.0, 7.55, 12.36], [0.0, 4.8, 12.37], [2.14, 3.51, 13.01], [2.14, 0.7, 13.03], [2.14, 8.97, 13.04], [2.14, 6.16, 13.23], [0.0, 9.14, 14.67], [4.28, 6.11, 14.95], [4.28, 3.43, 14.75], [4.28, 0.67, 14.66], [2.15, 10.43, 15.87], [2.14, 7.78, 15.45], [2.14, 4.75, 15.23], [2.14, 2.07, 15.28], [0.01, 5.37, 18.24], [0.01, 1.68, 18.28], [0.01, 10.11, 17.86], [0.01, 7.56, 17.03], [2.15, 6.0, 17.27], [2.15, 3.47, 17.9], [2.15, 0.87, 17.34], [2.15, 8.24, 18.2], [4.28, 21.43, 7.82], [4.28, 18.51, 7.91], [4.28, 15.79, 7.56], [4.28, 13.1, 7.9], [2.14, 11.79, 8.4], [2.14, 19.97, 8.13], [2.14, 17.24, 8.42], [2.14, 14.35, 8.46], [4.28, 17.24, 9.99], [4.28, 14.47, 10.07], [4.28, 11.7, 10.1], [4.28, 19.9, 10.05], [2.14, 18.62, 10.67], [2.14, 15.86, 10.75], [2.14, 13.16, 10.78], [2.14, 21.13, 10.78], [4.28, 13.2, 12.31], [0.0, 21.24, 12.35], [0.0, 18.52, 12.36], [0.0, 15.77, 12.37], [2.14, 14.48, 13.12], [2.14, 11.67, 13.11], [2.14, 19.91, 13.11], [2.14, 17.12, 13.12], [0.0, 19.98, 14.63], [0.0, 17.25, 14.59], [0.0, 14.48, 14.88], [0.0, 11.6, 14.63], [2.14, 21.25, 15.34], [2.14, 18.6, 16.02], [2.14, 16.05, 15.33], [2.14, 12.83, 15.52], [0.0, 16.51, 16.91], [0.0, 12.56, 16.88], [0.01, 21.27, 16.97], [0.01, 18.71, 18.22], [2.15, 17.04, 18.21], [2.14, 14.55, 17.43], [2.15, 12.01, 18.14], [2.15, 20.44, 18.21], [2.15, 12.27, 30.87], [0.01, 12.27, 30.97], [0.01, 12.27, 28.78], [2.15, 12.27, 28.8], [2.15, 12.27, 26.64], [0.01, 12.27, 26.64], [0.01, 12.27, 24.48], [2.15, 12.27, 24.47], [2.15, 12.28, 22.34], [0.01, 12.27, 22.3], [0.01, 12.3, 20.2], [2.15, 12.27, 20.13], [2.15, 16.65, 30.87], [0.01, 16.65, 30.97], [0.01, 16.65, 28.78], [2.15, 16.65, 28.8], [2.15, 16.66, 26.64], [0.01, 16.65, 26.64], [0.01, 16.65, 24.48], [2.15, 16.65, 24.48], [2.15, 16.64, 22.35], [0.01, 16.65, 22.31], [0.01, 16.63, 20.21], [2.15, 16.66, 20.16], [0.01, 14.46, 30.87], [2.15, 14.46, 30.97], [2.15, 14.46, 28.78], [0.01, 14.46, 28.8], [0.01, 14.46, 26.64], [2.15, 14.46, 26.64], [2.15, 14.46, 24.49], [0.01, 14.46, 24.48], [0.01, 14.46, 22.35], [2.15, 14.46, 22.32], [2.15, 14.46, 20.26], [0.01, 14.46, 20.16], [2.15, 21.04, 30.87], [0.01, 21.04, 30.97], [0.01, 21.04, 28.78], [2.15, 21.04, 28.8], [2.15, 21.04, 26.64], [0.01, 21.04, 26.64], [0.01, 21.04, 24.48], [2.15, 21.04, 24.47], [2.15, 21.03, 22.34], [0.01, 21.04, 22.3], [0.01, 21.01, 20.2], [2.15, 21.01, 20.13], [0.01, 18.85, 30.87], [2.15, 18.85, 30.97], [2.15, 18.85, 28.78], [0.01, 18.85, 28.8], [0.01, 18.85, 26.64], [2.15, 18.85, 26.64], [2.15, 18.84, 24.49], [0.01, 18.85, 24.48], [0.01, 18.83, 22.34], [2.15, 18.84, 22.33], [2.15, 18.82, 20.29], [0.01, 18.83, 20.2], [2.15, 3.49, 30.87], [0.01, 3.49, 30.97], [0.01, 3.49, 28.78], [2.15, 3.49, 28.8], [2.15, 3.49, 26.64], [0.01, 3.49, 26.64], [0.01, 3.5, 24.49], [2.15, 3.49, 24.48], [2.15, 3.5, 22.36], [0.01, 3.5, 22.33], [0.01, 3.49, 20.29], [2.15, 3.49, 20.21], [0.01, 1.3, 30.87], [2.15, 1.3, 30.97], [2.15, 1.3, 28.78], [0.01, 1.3, 28.8], [0.01, 1.3, 26.64], [2.15, 1.3, 26.64], [2.15, 1.3, 24.48], [0.01, 1.3, 24.48], [0.01, 1.28, 22.34], [2.15, 1.29, 22.31], [2.15, 1.29, 20.24], [0.01, 1.3, 20.19], [2.15, 7.88, 30.87], [0.01, 7.88, 30.97], [0.01, 7.88, 28.78], [2.15, 7.88, 28.8], [2.15, 7.88, 26.64], [0.01, 7.88, 26.64], [0.01, 7.89, 24.47], [2.15, 7.88, 24.47], [2.15, 7.88, 22.32], [0.01, 7.88, 22.28], [0.01, 7.9, 20.18], [2.15, 7.9, 20.14], [0.01, 5.68, 30.87], [2.15, 5.69, 30.97], [2.15, 5.69, 28.78], [0.01, 5.68, 28.8], [0.01, 5.69, 26.64], [2.15, 5.69, 26.64], [2.15, 5.69, 24.48], [0.01, 5.69, 24.47], [0.01, 5.71, 22.33], [2.15, 5.7, 22.29], [2.15, 5.69, 20.21], [0.01, 5.68, 20.17], [0.01, 10.07, 30.87], [2.15, 10.07, 30.97], [2.15, 10.07, 28.78], [0.01, 10.07, 28.8], [0.01, 10.07, 26.64], [2.15, 10.07, 26.64], [2.15, 10.07, 24.48], [0.01, 10.07, 24.47], [0.01, 10.08, 22.33], [2.15, 10.08, 22.3], [2.15, 10.1, 20.26], [0.01, 10.09, 20.18]], "largest_force_eV_per_A": 0.056}, "notes_on_the_results": {"warnings": ["The joined cell has rearranged, moving an atom of Cu in Cu₃Sn by 1.3 Å, and another search could end elsewhere.", "The crystals have begun to react or mix, and the values include that. These atoms have lost at least half of their shortest bonds to their own crystal, and are bonded to the other: 2 Cu of Cu₃Sn (from Cu to C)."]}, "run_times": ["structure search with the learned potential PET-MAD and D3 (200 atoms): 441 s on 16 vCPUs (AMD EPYC).", "r²SCAN+rVV10 relaxation of a slab in our DFT code, 3 runs (80 to 200 atoms): 170 to 1,702 s each on 16 vCPUs (AMD EPYC, Intel Xeon).", "r²SCAN+rVV10 single point of a slab in our DFT code (200 atoms): 667 s on 60 vCPUs (Intel Xeon).", "r²SCAN+rVV10 single point of a slab in our DFT code, 2 runs (80 to 120 atoms): 89 to 101 s each on 16 vCPUs (AMD EPYC)."]}